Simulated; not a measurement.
{"formula": "Ta4FeGe", "space_group": "P4/mcc", "property": "Bader charges", "method": {"name": "r²SCAN, with Bader's analysis of the density", "program": "our DFT code", "known_error": "In our tests on over 100 crystals, our DFT code's and VASP's mean charges of an element differed by 0.01 e in the median, and by about 0.3 e at most, in perchlorates, where our DFT code's match a calculation with all the electrons."}, "notes": ["A Bader charge is not an oxidation state: in a salt it's usually smaller, and in an alloy it also counts how the atoms share the space.", "Our own script averages the atoms' charges, and gives any maximum of the density on a bond between two like atoms of a non-metal or metalloid to those atoms.", "Electrons between the atoms, as in an electride, count as an atom's unless the density has a maximum there.", "The values leave out spin–orbit coupling.", "The remaining notes are on the crystal's structure and ground state.", "r²SCAN puts the magnetic metals Cr, Fe and Co too low in energy beside many of their compounds, so one that has been made can seem unstable, most of all where that element is among its competing phases.", "r²SCAN can give a metal moments that are too large, or that the real one lacks, and can choose the wrong order."], "structure": {"cell": {"a": 6.252, "c": 5.012}, "sites": [["Ta", "8m", 0.1478, 0.3302, 0], ["Fe", "2a", 0, 0, 0.25], ["Ge", "2c", 0.5, 0.5, 0.25]], "relaxed_in": "r²SCAN", "starting_structure": "a calculated one, made by putting other elements into a structure from the Materials Project or the Crystallography Open Database and relaxing it with the learned potential PET-OMat"}, "values": {"mean_charges_e": {"Ta": 0.64, "Fe": -1.3, "Ge": -1.25}, "mean_basin_volumes_Å3": {"Ta": 16.5, "Fe": 14.3, "Ge": 17.7}}, "ground_state": {"method": "r²SCAN", "program": "our DFT code", "energy_above_hull_meV_per_atom": 44, "magnetic_order": "antiferromagnetic"}, "run_times": {"this_property": ["Our DFT code, r²SCAN single point with Bader charges (24 atoms, 216 k-points, spin-polarised): 96 s on 16 vCPUs (AMD EPYC)."]}}